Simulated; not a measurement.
{"formula": "Cu2MgSiS4", "space_group": "I-42m", "property": "point defect", "of": {"defect": "N on S's site"}, "method": {"name": "r²SCAN supercell at one k-point, searched from several starting structures in PBEsol, corrected for its size, and set against HSE06's band edges", "program": "VASP 6.6.1, with our DFT code for the band edges and the permittivity, and pydefect 0.10.1 for the correction", "known_error": "Twenty-four acceptors' levels were 0.26 eV from measured ones on average, and mostly too deep, and localised holes were up to 0.8 eV too deep; formation energies were 0.5 eV off for Schottky and Frenkel pairs, nearly all in halides, and a like calculation of neutral oxygen vacancies was 0.8 eV off."}, "notes": ["Charges from +1 to −1 were calculated, in a supercell of 48 atoms whose images lie 9.9 Å apart. There, at one mean-value k-point, away from Γ, VASP relaxed eight defect structures with PBEsol, and then, with r²SCAN, the best at each charge that the defect held. A relaxation stops, often at its first step in the second functional, once it is predicted to gain under 4 meV more in the first or 8 meV in the second, and that gain is counted. One that runs out of steps may have up to 50 meV left. The size correction (after Kumagai and Oba) uses a static permittivity of 8.2.", "N₂ is taken as no richer than at 1000 K and 1 bar, and all else is at 0 K.", "The remaining notes are on the crystal's structure and ground state.", "r²SCAN puts Cu's and Ag's filled d levels too high, so such a compound's gap is typically 0.6 to 1.1 eV too narrow, and can close."], "caution": "Some of these results are doubtful; see the notes after them.", "structure": {"cell": {"a": 5.391, "c": 10.228}, "sites": [["Cu", "4d", 0, 0.5, 0.25], ["Mg", "2a", 0, 0, 0], ["Si", "2b", 0, 0, 0.5], ["S", "8i", 0.2249, 0.2249, 0.3742]], "relaxed_in": "r²SCAN", "starting_structure": "a calculated one from the Open Quantum Materials Database"}, "values": {"host_band_gap_eV": 2.98, "stable_charges": [0, -1], "further_charges_may_be_stable": true, "transition_levels": [{"charges": "0/-1", "above_valence_band_eV": 0.77, "below_conduction_band_eV": 2.2, "kind": "hole localised at the defect"}], "formation_energy_with_fermi_level_at_valence_band_top_eV": {"0": 2.52, "-1": 3.29}, "formation_energy_with_fermi_level_in_mid_gap_eV": 1.8, "growth_for_these_energies": {"favours_the_defect": "most", "chemical_potentials_from_elements_at_0_K_eV": {"N": -1.58, "S": -0.85}, "in_equilibrium_with": ["elemental Cu", "solid Cu₃SiS₄ from Alexandria", "solid Mg₂SiS₄ from the Materials Project", "solid MgS from the Materials Project", "solid Si₃N₄ from the Materials Project"]}, "unpaired_electrons": {"0": 1, "-1": 0}, "capture_of_a_carrier": {"charge_before": 0, "captures": "electron", "zero_phonon_line_eV": 2.2, "relaxation_energy_eV": 0.22, "mean_phonon_energy_meV": 52, "huang_rhys_factor": null, "classical_barrier_to_nonradiative_capture_eV": 4.5, "emission_peak_if_radiative_eV": 1.98, "emission_width_at_300_K_eV": 0.29}}, "ground_state": {"method": "r²SCAN", "program": "our DFT code", "energy_above_hull_meV_per_atom": 3, "magnetic_order": "none"}, "notes_on_the_results": {"notes": ["Aligned by the mean electrostatic potential, HSE06's valence-band top lies 0.78 eV below r²SCAN's, and its conduction-band bottom 0.06 eV above r²SCAN's, whose gap is 2.13 eV with the supercell's settings. Unless it is said below, a deep level stays put while those edges move, so its depth changes by that edge's shift.", "At the level (0/−1) the hole is localised on a pair of Cu that were 3.18 Å apart. Its energy is taken from the orbital that it empties, in the distorted cell with that orbital filled, since r²SCAN would spread it out, and moves with the valence-band top from r²SCAN to HSE06. It isn't known whether the defect can turn positive, since no starting structure put a second hole into the first one's distortion.", "At a charge of −1, it has 1 Si at 1.68 Å, 2 Cu at 2.00 Å and 1 Mg at 2.03 Å, where S had 1 Si at 2.14 Å, 2 Cu at 2.30 Å and 1 Mg at 2.46 Å. At a charge of 0 the defect has the localised hole. It is shared by two Cu, which close from 3.18 to 2.91 Å and hold 34% of its orbital each.", "These energies put the crystal 3 meV per atom above its competing phases of other formulas, which is within the functional's error, so it is taken as level with them, which narrows the chemical potentials' range or fixes them.", "At a charge of 0 the defect can capture an electron from the conduction-band bottom, which frees 2.20 eV. The atoms then move, by 2.5 amu^½ Å in mass-weighted distance, and give 0.22 eV to phonons, so the emission peaks at 1.98 eV. Of that relaxation, 0.10 eV is the correction for the cell's size, mostly for the ions' polarisation beyond it. The motion and its forces are only those within the cell. By the forces that set off that motion, the phonons' mean energy is 52 meV, and so the Huang–Rhys factor is 4.2. That makes the band 0.25 eV wide at half its height in the cold, and 0.29 eV at 300 K. The two states' parabolas cross 4.5 eV up, which is the classical barrier to capture without light. Any error in HSE06's gap passes into these energies. Stiff modes rule the phonons' mean energy, and far softer ones the atoms' motion, so that Huang–Rhys factor can't be trusted. In our tests in GaN, this method's emission peaks were 0.15 to 0.9 eV too low.", "Only the nearest neighbours are listed, so longer bonds may be left out. HSE06 often makes so wide a gap too narrow, by a few tenths of an eV or, in the widest, by over 2 eV, so levels may lie further from one edge or both than is given, and one just inside the true gap may be missed. The edges' error also passes into the formation energies of charged states, and of those with a shallow or localised carrier."]}, "run_times": {"this_property": ["Our DFT code, r²SCAN single point (8 atoms, 75 k-points): 7 s on 4 vCPUs (Intel Xeon).", "Our DFT code, HSE06 single point with band energies (8 atoms, 75 k-points, bands at 4 k-points): 22 s on 16 vCPUs (Intel Xeon).", "Our DFT code, r²SCAN single point with band energies (8 atoms, 147 k-points, bands at 4 k-points): 7 s on 4 vCPUs (Intel Xeon).", "Our DFT code, r²SCAN DFPT Γ-point phonons, permittivity and Born charges with their ground state (8 atoms, 5×5×5 k-mesh, further k-points of its own for the field's response): 21 s on 16 vCPUs (AMD EPYC).", "pydefect, finite-size charge corrections, 12 runs: 1 to 4 s each on 4 vCPUs, summing to 27 s.", "Its runs, timed or not, include those on the perfect crystal, and any on an element, but not those behind its hull of competing phases."]}}